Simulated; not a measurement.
{"material": "amorphous Ta₆₀Hf₄₀ oxide", "nominal_atomic_percent": {"Hf": 12.12, "O": 69.7, "Ta": 18.18}, "how_its_cells_were_made": "The learned potential PET-MAD-S 1.6 cooled 6 melts of about 99 atoms (starting temperature 4300 to 4500 K) at 95 to 99 K/ps, with its pressure corrected to DFT's, to 45% of their starting temperature, and then to 300 K in a few ps. VASP, in r²SCAN+rVV10 without spin, then relaxed each glass's atoms and volume at 0 K. Springs kept the hot anions from pairing. So fast a quench leaves more disorder than a real glass has, and the composition may really crystallise or unmix.", "cell": "Number 4 of 6. One cell's values scatter about the glass's.", "atoms_in_the_cell": {"Hf": 12, "O": 69, "Ta": 18}, "structure": {"method": "A learned potential's quench, last relaxed in r²SCAN+rVV10 by our DFT code.", "cubic_cell_side_angstrom": 10.88, "positions_angstrom": {"Hf": [[3.13, 6.29, 3.78], [0.79, 2.87, 5.72], [10.38, 7.88, 3.02], [0.56, 6.81, 9.01], [0.41, 4.64, 2.86], [7.63, 4.45, 3.97], [5.78, 0.61, 7.25], [2.23, 8.9, 0.87], [8.2, 10.62, 4.91], [2.87, 8.73, 6.99], [1.87, 3.32, 10.44], [10.11, 10.24, 10.75]], "O": [[9.7, 1.05, 4.28], [9.49, 9.87, 6.19], [2.84, 2.53, 5.06], [8.39, 3.06, 0.7], [0.79, 9.32, 3.93], [7.57, 6.48, 3.58], [6.29, 9.44, 9.95], [4.65, 7.89, 7.34], [4.18, 4.8, 8.15], [9.77, 5.6, 10.0], [10.25, 0.75, 1.37], [2.21, 7.36, 10.57], [8.11, 0.46, 10.78], [4.98, 2.4, 6.72], [0.3, 4.0, 0.92], [1.95, 10.2, 5.87], [1.96, 3.55, 7.18], [7.17, 8.91, 4.7], [7.19, 6.47, 0.79], [2.81, 2.56, 1.26], [3.96, 0.47, 3.53], [3.03, 8.54, 2.76], [9.86, 3.36, 6.54], [9.49, 4.35, 3.5], [4.19, 9.27, 5.31], [4.11, 10.58, 8.01], [1.17, 6.57, 2.98], [5.05, 7.02, 9.71], [1.74, 0.41, 2.98], [0.48, 1.15, 6.64], [2.43, 6.96, 8.09], [4.66, 2.71, 2.94], [5.97, 8.63, 1.81], [0.56, 8.24, 7.14], [3.77, 9.95, 0.04], [6.1, 4.74, 2.58], [2.28, 7.4, 5.37], [8.23, 3.3, 9.08], [7.3, 4.18, 5.96], [1.55, 5.07, 9.48], [6.82, 7.03, 6.85], [10.67, 5.84, 7.43], [0.27, 9.14, 1.51], [2.75, 4.41, 2.89], [3.9, 5.06, 5.25], [6.26, 1.51, 8.98], [5.07, 7.09, 4.16], [7.19, 10.8, 2.76], [7.86, 1.29, 6.69], [7.87, 7.34, 9.23], [2.88, 1.89, 9.48], [9.96, 7.12, 4.85], [3.48, 4.69, 10.87], [0.85, 2.71, 3.54], [10.35, 8.17, 10.04], [0.06, 2.63, 9.67], [7.15, 2.51, 3.62], [5.87, 0.91, 0.96], [9.78, 6.57, 1.62], [6.14, 0.49, 5.11], [4.29, 6.17, 1.94], [1.35, 10.54, 10.69], [0.95, 4.94, 5.0], [8.51, 8.99, 0.7], [5.67, 3.38, 0.34], [10.13, 10.67, 8.81], [9.28, 9.58, 3.35], [6.51, 9.57, 7.22], [1.8, 9.84, 8.4]], "Ta": [[3.72, 3.77, 6.56], [10.64, 0.05, 3.03], [2.73, 2.15, 3.17], [2.93, 0.03, 9.54], [5.92, 1.16, 3.35], [6.94, 2.08, 10.63], [8.81, 7.12, 0.04], [0.47, 6.62, 5.9], [6.79, 10.03, 0.78], [2.71, 9.86, 4.13], [6.17, 6.81, 2.4], [8.21, 3.06, 7.14], [3.5, 6.01, 9.42], [6.28, 8.04, 8.54], [9.71, 3.74, 10.46], [4.46, 4.17, 1.62], [0.11, 10.29, 7.2], [5.86, 8.08, 5.64]]}}, "density": {"method": "The volume that VASP's r²SCAN+rVV10 gave after the learned potential's quench.", "known_error": "It was 4% from the measured density (root mean square) in 45 oxide glasses and dense films.", "g_per_cm3": 8.38}, "thermal_conductivity": {"method": "Calculated by the harmonic theory of Allen and Feldman, in r²SCAN+rVV10 without spin, by our plane-wave PAW DFT code. That relaxed the cell's atoms again at its volume, to 0.003 eV/Å, and found its force constants by perturbation theory, at 500 eV and Γ. They were interpolated to 4×4×4 wavevectors, with the long-ranged forces of the Born charges. A mode's diffusivity sums its couplings to the others by the heat flux, and we gave that sum's delta function a Gaussian's standard deviation of 1.1 meV, which is four spacings of the lower half of the modes. The modes have Bose–Einstein statistics, and the structure is frozen at every temperature. Anharmonicity, the long free paths of sound waves, any electrons' heat and a film's interfaces are left out.", "known_error": "It usually reads low, and it failed its check on films. For about 55 bulk oxide glasses at room temperature, it gave a median 0.8 of the measured value, and 0.65 to 1.1 for eight in ten. About a quarter of those were measured as diffusivities, which we multiplied by our own heat capacities. For 19 oxide and nitride films the median was 0.8 too, but that range was 0.5 to 1.6, and it predicted the changes between one laboratory's films no better than assuming none. In–Zn and In–Ga–Zn oxides read 0.45 to 0.75, and no oxide of Hf or Zr could be checked. Other temperatures are nearly unchecked, and the cold values can be much lower still, as Si₃N₄'s was at 100 K.", "at_300_k_w_per_m_k": 0.696, "along_x_y_and_z_at_300_k_w_per_m_k": [0.674, 0.638, 0.776], "by_temperature_w_per_m_k": {"100 K": 0.342, "150 K": 0.469, "200 K": 0.566, "250 K": 0.64, "300 K": 0.696, "400 K": 0.769, "500 K": 0.812, "600 K": 0.838}}, "dielectric_response": {"method": "Perturbation theory in r²SCAN+rVV10 by our DFT code, on a shifted 2×2×2 mesh, with the ions' part from the harmonic modes at Γ. One soft mode can dominate that part in a cell.", "known_error": "These weren't themselves checked against measurements. In 356 oxide cells both constants were a median 2% above those of a method in VASP, whose static constant erred by about 25% against measured oxides. That one was 1.6 to 1.8 times too high for five of nine films with much La or Zr, and only 0.4 to 0.6 of the four highest measured constants, those of Nb₂O₅, SrTa₂O₆, LaLuO₃ and a bismuth borate.", "electronic_dielectric_constant": 4.36, "static_dielectric_constant": 17.8, "mean_born_charges_e": {"Hf": 5.27, "O": -2.46, "Ta": 5.91}}, "run_times": ["r²SCAN+rVV10 relaxation, perturbation theory with a field and Allen–Feldman sums in our DFT code (99 atoms): 726 s on 16 vCPUs (AMD EPYC)."]}